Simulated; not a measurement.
{"formula": "ZnGaAsS", "space_group": "R3m", "property": "point defect", "of": {"defect": "Ga on Zn's site"}, "method": {"name": "r²SCAN supercell at one k-point, searched from several starting structures in PBEsol, corrected for its size, and set against HSE06's band edges", "program": "VASP 6.6.1, with our DFT code for the band edges and the permittivity, and pydefect 0.10.1 for the correction"}, "notes": ["Charges from +1 to −1 were calculated, in a supercell of 48 atoms whose images lie 10.4 Å apart. There, at one mean-value k-point, away from Γ, VASP relaxed eleven defect structures with PBEsol, and then, with r²SCAN, the best at each charge that the defect held. A relaxation stops, often at its first step in the second functional, once it is predicted to gain under 4 meV more in the first or 8 meV in the second, and that gain is counted. One that runs out of steps may have up to 50 meV left. The size correction (after Kumagai and Oba) uses a static permittivity of 10.7 to 11.1 by axis.", "Only the nearest neighbours are listed, so longer bonds may be left out.", "The remaining notes are on the crystal's structure and ground state.", "The gap in r²SCAN is typically 20 to 30% too narrow, by our tests."], "caution": "Some of these results are doubtful; see the notes after them.", "values": {"host_band_gap_eV": 1.92, "stable_charges": null, "transition_levels": [{"charges": "+1/0", "above_valence_band_eV": null, "below_conduction_band_eV": null}, {"charges": "0/-1", "above_valence_band_eV": null, "below_conduction_band_eV": null}], "formation_energy_with_fermi_level_at_valence_band_top_eV": {"+1": -0.47, "0": null, "-1": 2.76}, "formation_energy_with_fermi_level_in_mid_gap_eV": null, "growth_for_these_energies": {"favours_the_defect": "most", "chemical_potentials_from_elements_at_0_K_eV": {"Ga": 0.0, "Zn": -0.41}, "in_equilibrium_with": ["the phases into which the crystal would decompose, in its place", "solid ZnS from the Materials Project", "solid GaS from the Materials Project"]}, "opposite_growth": {"chemical_potentials_from_elements_at_0_K_eV": {"Ga": -0.68, "Zn": -0.22}, "in_equilibrium_with": ["the phases into which the crystal would decompose, in its place", "solid GaAs from the Materials Project", "solid Zn₃As₂ from the Materials Project", "solid ZnAs₂ from the Materials Project"], "adds_to_formation_energy_eV": 0.87}, "unpaired_electrons": {"+1": 0, "0": 1, "-1": 0}}, "structure": {"cell": {"a": 3.922, "c": 19.163}, "sites": [["Zn", "3a", 0, 0, 0], ["Ga", "3a", 0, 0, 0.4974], ["As", "3a", 0, 0, 0.8732], ["S", "3a", 0, 0, 0.3748]], "relaxed_in": "r²SCAN", "starting_structure": "a calculated one, made by putting other elements into a structure from the Materials Project or the Crystallography Open Database and relaxing it with the learned potential PET-OMat"}, "ground_state": {"method": "r²SCAN", "program": "our DFT code", "energy_above_hull_meV_per_atom": 40, "magnetic_order": "none"}, "notes_on_the_results": {"notes": ["Aligned by the mean electrostatic potential, HSE06's valence-band top lies 0.21 eV below r²SCAN's, and its conduction-band bottom 0.23 eV above r²SCAN's, whose gap is 1.48 eV with the supercell's settings. Unless it is said below, a deep level stays put while those edges move, so its depth changes by that edge's shift.", "At a charge of +1, it has 3 S at 2.37 Å and 1 As at 2.42 Å, where Zn had 3 S at 2.40 Å and 1 As at 2.43 Å. At a charge of −1, it has 3 S at 2.66 to 2.69 Å and 1 As at 2.84 Å, where Zn had 3 S at 2.40 Å and 1 As at 2.43 Å, and lies 0.6 Å off the site. At a charge of 0 the defect has the localised electron. 38% of its orbital is on one Ga, with 36% in all on three S and 7% on one As nearby. The Ga's 3 bonds to S, of 2.37 Å, lengthen by between 0.16 and 0.19 Å, and its bond to As, of 2.42 Å, lengthens by 0.13 Å.", "These energies put the crystal 40 meV per atom above its competing phases of other formulas, so it is taken as level with them, which narrows the chemical potentials' range or fixes them.", "The following capture's numbers are only for information, and aren't settled, since the energy of one of its two charges isn't. At a charge of 0 the defect can capture a hole from the valence-band top, which frees 1.58 eV. The atoms then move, by 3.5 amu^½ Å in mass-weighted distance, and give 0.72 eV to phonons, so the emission peaks at 0.86 eV. Of that relaxation, 0.07 eV is the correction for the cell's size, mostly for the ions' polarisation beyond it. The motion and its forces are only those within the cell. By the forces that set off that motion, the phonons' mean energy is 27 meV, and so the Huang–Rhys factor is 26. That makes the band 0.33 eV wide at half its height in the cold, and 0.47 eV at 300 K. The two states' parabolas cross 0.26 eV up, which is the classical barrier to capture without light. Any error in HSE06's gap passes into these energies.", "At a charge of 0 the electron is loosely trapped. In our tests such ones came out up to 1.1 eV deeper than in HSE06, so that charge's energy and levels aren't settled. That charge may be the lowest in mid-gap, so the energy there isn't settled.", "These numbers aren't settled, and are only for information. The charges that came out stable are +1, 0 and −1. With the Fermi level at the valence-band top, the formation energy came out at 1.11 eV at a charge of 0. A localised carrier's energy is from an orbital of the distorted cell without it, and moves with its band edge from r²SCAN to HSE06. Counted from the valence-band top, the runs put the level (+1/0) at 1.58 eV and the level (0/−1) at 1.65 eV. In mid-gap the formation energy came out at 0.49 eV.", "With the Fermi level less than 0.47 eV above the valence-band top its energy is below zero, so it would form until it had pushed the Fermi level back."], "on_the_method": {"known_error": "This sort of defect wasn't checked systematically, but donors' levels deeper than 0.1 eV were 0.4 eV from measured ones on average, and anion vacancies' 0.6 eV; formation energies were 0.5 eV off for Schottky and Frenkel pairs, nearly all in halides, and a like calculation of neutral oxygen vacancies was 0.8 eV off."}}, "run_times": {"this_property": ["Our DFT code, r²SCAN single point (4 atoms, 108 k-points): 7 s on 4 vCPUs (Intel Xeon).", "Our DFT code, HSE06 single point with band energies (4 atoms, 196 k-points, bands at 1 k-point): 32 s on 16 vCPUs (AMD EPYC).", "Our DFT code, r²SCAN single point with band energies (4 atoms, 256 k-points, bands at 4 k-points): 6 s on 4 vCPUs (AMD EPYC).", "Our DFT code, r²SCAN DFPT Γ-point phonons, permittivity and Born charges with their ground state (4 atoms, 256 k-points, 864-point k-mesh for the density and further k-points of its own for the field's response): 91 s on 4 vCPUs (AMD EPYC).", "pydefect, finite-size charge corrections, 16 runs: 2 to 4 s each on 4 vCPUs (AMD EPYC), summing to 41 s.", "Its runs, timed or not, include those on the perfect crystal, and any on an element, but not those behind its hull of competing phases."]}}